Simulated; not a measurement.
{"formula": "Sc2WO6", "space_group": "P4_2/mnm", "property": "point defect", "of": {"defect": "interstitial W"}, "method": {"name": "HSE06 supercell at one k-point, with the atoms held where r²SCAN left them after a search in PBEsol, and corrected for its size, with a higher spin's energy counted from its closed shell's by a second code", "program": "VASP 6.6.1, with our DFT code for the band gap and the permittivities, our DFT code for the energy of a higher spin against its closed shell, and pydefect 0.10.1 for the correction", "known_error": "This sort of defect wasn't checked systematically, but donors' levels deeper than 0.1 eV were 0.3 eV from measured ones on average, and anion vacancies' 0.5 eV. None of those checks against measurement had a state whose energy was counted from its closed shell's by a second code, as one is here."}, "notes": ["In such a compound of W, HSE06's gap may be too wide as well as too narrow, and the levels' depths err with it.", "The remaining notes are on the crystal's structure and ground state.", "The gap in r²SCAN is typically 20 to 30% too narrow, by our tests.", "With spin–orbit coupling a gap in r²SCAN is usually too narrow, so it needn't be nearer the real one than the gap without."], "structure": {"cell": {"a": 4.755, "c": 9.333}, "sites": [["Sc", "4e", 0, 0, 0.3336], ["W", "2a", 0, 0, 0], ["O", "4f", 0.2875, 0.2875, 0], ["O", "8j", 0.3102, 0.3102, 0.347]], "relaxed_in": "r²SCAN", "starting_structure": "a calculated one from the Alexandria database"}, "values": {"host_band_gap_eV": 3.93, "stable_charges": [6, 4, 2, 1, 0], "further_charges_may_be_stable": true, "transition_levels": [{"charges": "+6/+4", "above_valence_band_eV": null, "below_conduction_band_eV": null}, {"charges": "+4/+2", "above_valence_band_eV": 2.69, "below_conduction_band_eV": 1.24}, {"charges": "+2/+1", "above_valence_band_eV": 2.92, "below_conduction_band_eV": 1.01}, {"charges": "+1/0", "above_valence_band_eV": 3.25, "below_conduction_band_eV": 0.68}]}, "ground_state": {"method": "r²SCAN", "program": "our DFT code", "energy_above_hull_meV_per_atom": 9, "magnetic_order": "none"}, "notes_on_the_results": {"notes": ["Charges from +6 to 0 were calculated, in a supercell of 72 atoms whose images lie 9.5 Å apart. There, at one mean-value k-point, away from Γ, VASP relaxed 18 defect structures with PBEsol, and then, with r²SCAN, the best at each charge that the defect held. A relaxation stops, often at its first step in the second functional, once it is predicted to gain under 4 meV more in the first or 8 meV in the second, and that gain is counted. One that runs out of steps may have up to 50 meV left. The size correction (after Kumagai and Oba) uses a static permittivity of 34.", "VASP then ran HSE06 on seven of the defect's structures and on the perfect cell, with the atoms held. Those are the states that were stable in r²SCAN or might become so, with any other spin that lay lowest in PBEsol but that neither of the two could hold, and the hybrid hasn't tested any other charge. The valence-band top is the perfect cell's highest level, moved by r²SCAN's step from its k-point to the true top, and the gap of 3.9 eV is HSE06's by our DFT code. These values leave out spin–orbit coupling, which narrows the ground state's gap by 0.10 eV.", "As the Fermi level rises through the gap, the defect's charge goes from +6 to +4, then +2, then +1, then 0. (+4/+2) lies 2.69 eV above the valence-band top and 1.24 eV below the conduction-band bottom. It takes more than one electron at once, but there the charge +3 lies 0.06 eV higher, so near that a negative U isn't shown. (+2/+1) lies 2.92 eV above the valence-band top and 1.01 eV below the conduction-band bottom. (+1/0) lies 3.25 eV above the valence-band top and 0.68 eV below the conduction-band bottom. No negative state was found to be stable in the gap.", "At a charge of +4, it has 6 O at 1.89 to 2.16 Å. At a charge of +2, it has 6 O at 1.98 to 2.13 Å. At a charge of +6, it has 6 O at 1.85 to 2.05 Å, and one Sc atom has moved 0.8 Å away from it. At a charge of +1, with one unpaired electron and 77% of the atoms' spin on one W, it has 6 O at 2.05 to 2.18 Å. At a charge of 0, with two unpaired electrons and 67% of the atoms' spin on two W, it has 6 O at 2.05 to 2.19 Å.", "Where a closed shell's last filled and first empty orbitals lay close in energy and were at least partly localised, our DFT code relaxed it in r²SCAN both without spin and as a triplet. For the charge of 0, where they lay 0.61 eV apart, the triplet lies 0.59 eV higher than the closed shell once the spread carriers have moved with the band edges (0.14 eV higher before). So the spin at 0 is unsure in r²SCAN. Our DFT code then ran HSE06 on both spins, each held at its own structure in r²SCAN. The higher spin's energy is VASP's for the closed shell plus our DFT code's difference, and its atoms' spins are our DFT code's, by Hirshfeld's partition. In HSE06 the triplet at 0 is 0.13 eV lower than the closed shell, and takes its place. That is too near for HSE06 to settle the spin. At the closed shell's structure instead, the triplet lies 0.39 eV higher than the closed shell. No state with opposed spins and no net moment was sought.", "Where W has a partly filled d or f shell, its levels are less sure, since its structures and spins come from semilocal functionals, and a hybrid too can misplace such a shell. No run was made at a negative charge, since the search stops where PBEsol shows no level of the defect's own for more electrons, so such a state isn't ruled out. At a charge of +6 the correction for the cell's size is 3.0 eV. It takes the charge as a point, and hasn't been tested here at so high a charge, so what rests on that state is less sure than usual.", "Each charge's spin was chosen at a k-point that splits degenerate levels, and in PBEsol unless another came close there or a triplet was run as above, so a higher one may be the true one. Only its likeliest places were calculated, so a lower one may have been missed. Only the nearest neighbours are listed, so longer bonds may be left out.", "At one or more charges, the potentials at the distant atoms, on which the correction for the supercell's size is aligned, disagree among themselves. So that correction is unusually uncertain there, and the values that it's likeliest to spoil aren't given.", "The remaining notes are on the crystal's structure and ground state.", "The crystal lies 9 meV per atom above another structure of this formula, one built by analogy with a form of Sc₂TeO₆, in space group P321."]}, "run_times": {"this_property": ["Our DFT code, r²SCAN single point (18 atoms, 75 k-points): 6 s on 4 vCPUs (AMD EPYC).", "Our DFT code, HSE06 single point with band energies (18 atoms, 75 k-points, bands at 3 k-points): 92 s on 16 vCPUs (AMD EPYC).", "Our DFT code, r²SCAN single point with band energies (18 atoms, 108 k-points, bands at 4 k-points): 9 s on 4 vCPUs (AMD EPYC).", "Our DFT code, r²SCAN DFPT Γ-point phonons, permittivity and Born charges with their ground state (18 atoms, 64 k-points, further k-points of its own for the field's response): 36 s on 16 vCPUs (AMD EPYC).", "pydefect, finite-size charge corrections, 29 runs: 2 to 4 s each on 4 vCPUs, summing to 83 s.", "Our DFT code, r²SCAN relaxation of a supercell's atoms, to compare its spins, 2 runs (73 atoms, 1 k-point): 60 s (2 steps) and 12 min (spin-polarised, 11 steps) on 4 vCPUs (Intel Xeon).", "Our DFT code, HSE06 single point of a supercell, to compare its spins, 3 runs (73 atoms, 1 k-point): from 4.5 min to 12 min (spin-polarised) on 4 vCPUs (Intel Xeon), summing to 25 min.", "Its runs, timed or not, include those on the perfect crystal, and the semilocal search for the defect's structures."]}}